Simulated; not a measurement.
{"formula": "MnB4", "space_group": "P2_1/c", "property": "relaxed structure and ground state", "method": {"name": "SCAN", "program": "VASP 6.6.1", "in_general": "The crystal is relaxed with density functional theory in VASP, a plane-wave PAW code, using SCAN, a meta-GGA functional, with spin. DFT starts from a learned potential's guess (PET-MAD or PET-OMat) where that lies near the starting structure, and from the starting structure too where the guess goes far. A few collinear magnetic orders are tried wherever a moment survives, and the relaxation keeps the starting symmetry unless such an order lowers it. All this is at 0 K, for perfectly ordered crystals, without zero-point energy, spin–orbit coupling, a Hubbard U or long-range dispersion forces. VASP gives the energies, forces and stresses, and our own optimiser moves the atoms and the cell, with the stress corrected for the finite cutoff."}, "structure": {"cell": {"a": 5.425, "b": 5.315, "c": 5.449, "beta": 114.9}, "sites": [["Mn", "4e", 0.2308, 0.0004, 0.2253], ["B", "4e", 0.1344, 0.6873, 0.363], ["B", "4e", 0.1704, 0.1296, 0.8256], ["B", "4e", 0.3368, 0.6292, 0.1588], ["B", "4e", 0.3707, 0.1821, 0.6259]], "relaxed_in": "SCAN", "starting_structure": "a calculated one from the Materials Project", "before_relaxation": {"space_group": "P2_1/c", "cell": {"a": 5.422, "b": 5.327, "c": 5.455, "beta": 114.82}, "sites": [["Mn", "4e", 0.2287, 0.0006, 0.2223], ["B", "4e", 0.1352, 0.6871, 0.362], ["B", "4e", 0.1707, 0.1299, 0.8244], ["B", "4e", 0.3367, 0.6293, 0.1582], ["B", "4e", 0.3706, 0.1814, 0.6255]]}}, "values": {"volume_Å3_per_atom": 7.13, "density_g_per_cm3": 4.58, "formation_energy_eV_per_atom": -0.199, "band_gap_eV": 0.0, "magnetic_order": "antiferromagnetic", "net_spin_moment_μB_per_formula_unit": 0.0, "largest_atomic_spin_moment_μB": 0.31}, "notes_on_the_results": {"notes": ["Relaxed MnB₄: space group P2_1/c, 20 atoms in the primitive cell, 7.13 Å³ per atom, 4.58 g/cm³", "Neighbours: Mn has 12 B at 1.98 to 2.29 Å and 1 Mn at 2.67 Å. B1 has 4 B at 1.72 to 1.89 Å and 3 Mn (1 at 1.98, 1 at 2.07 and 1 at 2.08 Å). B2 has 5 B at 1.72 to 2.06 Å and 3 Mn (1 at 2.10, 1 at 2.17 and 1 at 2.19 Å). B3 has 5 B at 1.68 to 2.06 Å and 3 Mn (1 at 2.13, 1 at 2.26 and 1 at 2.29 Å). B4 has 4 B (1 at 1.68, 2 at 1.83 and 1 at 1.85 Å) and 3 Mn (1 at 2.02, 1 at 2.19 and 1 at 2.21 Å).", "DFT ends in this structure both from the starting structure and from a learned potential's guess.", "Formation energy: −0.199 eV per atom, from antiferromagnetic δ-Mn (space group Im-3m, not its usual form) and α-rhombohedral B (space group R-3m).", "Magnetism: undecided, since the lowest states are too close to rank with confidence. The results here are for one of them, which is antiferromagnetic, with no net moment. Spins are parallel out to 3.18 Å, and opposed in all of the Mn–Mn pairs at 3.74 Å and in all at 3.81 Å. The spins form alternating (010) layers, 2.7 Å apart. The moments within atomic spheres, whose radii are about 0.4 of each atom's shortest bond and so grow with it, are Mn ±0.31 μB. DFT often gives a metal weak moments that the real one lacks, so these may not be real.", "This is the lowest state found from 19 collinear starts. On the structure relaxed from parallel spins, rougher runs with fewer k-points give the states these energies in meV per Mn, by the share of Mn–Mn pairs that are opposed: this order (none at 3.21 Å and all at 3.73 Å), −1.6; no moments, 0. With each relaxed and with the full k-points, this state lies 3.2 meV per Mn below the state without moments.", "Band gap (SCAN): none, as the valence and conduction bands overlap, by at least 0.13 eV. The density of states at the Fermi level, averaged over about 0.1 eV, is 0.04 per eV per atom."]}, "run_times": {"this_calculation": ["VASP, SCAN single point, 4 runs (20 atoms, light settings): from 5.8 min (32 k-points, spin-polarised) to 6.5 min (180 k-points) on 4 vCPUs (AMD EPYC), summing to 25 min.", "VASP, SCAN single point, 20 runs: from 4.0 min (20 atoms, 336 k-points) to 37 min (40 atoms, 90 k-points, spin-polarised, light settings) on 16 vCPUs, summing to 4.8 h.", "The learned potential PET-OMat, finite-difference Hessian to precondition DFT's relaxation, 10 runs (20 atoms): 9 to 13 s each on 4 vCPUs, summing to 1.9 min.", "VASP, SCAN relaxation, 3 runs (20 atoms): from 3.9 min (56 k-points, 3 steps) to 48 min (144 k-points, spin-polarised, 6 steps) on 16 vCPUs, summing to 93 min.", "VASP, SCAN relaxation, 7 runs (20 atoms, spin-polarised): from 14 min (150 k-points, 3 steps) to 32 min (128 k-points, 8 steps) on 32 vCPUs (AMD EPYC), summing to 2.5 h.", "VASP, SCAN single point with band energies (20 atoms, 336 k-points, bands at 416 k-points, spin-polarised): 23 min on 32 vCPUs (AMD EPYC).", "Together these used 196 vCPU-hours."]}}